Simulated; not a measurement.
{"formula": "C12H8F6O3", "space_group": "P-1", "property": "band gap", "method": {"name": "HSE06, without phonons or spin–orbit coupling, but for the values that name the coupling", "program": "dft", "known_error": "In our tests on crystals of molecules or rare-gas atoms, HSE06's gap was 2 to 4.6 eV narrower than our G₀W₀'s and 3.8 narrower than one measured band gap, though 0.3 above one edge of absorption."}, "notes": ["Coordinates of k are in the reciprocal axes of the conventional cell."], "structure": {"cell": {"a": 4.736, "b": 9.384, "c": 13.342, "alpha": 75.05, "beta": 83.05, "gamma": 77.61}, "sites": [["C", "2i", 0.0115, 0.4985, 0.3283], ["C", "2i", 0.0199, 0.4454, 0.2387], ["C", "2i", 0.0566, 0.918, 0.7808], ["C", "2i", 0.1506, 0.6107, 0.3343], ["C", "2i", 0.1579, 0.6681, 0.7334], ["C", "2i", 0.1808, 0.5078, 0.1494], ["C", "2i", 0.2266, 0.7559, 0.8035], ["C", "2i", 0.2534, 0.6735, 0.6323], ["C", "2i", 0.3094, 0.6721, 0.2453], ["C", "2i", 0.324, 0.6203, 0.1546], ["C", "2i", 0.3906, 0.1978, 0.9349], ["C", "2i", 0.4286, 0.7704, 0.5546], ["H", "2i", 0.1375, 0.6482, 0.405], ["H", "2i", 0.1922, 0.4727, 0.0776], ["H", "2i", 0.2311, 0.2313, 0.8766], ["H", "2i", 0.2902, 0.695, 0.9532], ["H", "2i", 0.2812, 0.169, 1.0117], ["H", "2i", 0.422, 0.76, 0.2474], ["H", "2i", 0.4551, 0.765, 0.7903], ["H", "2i", 0.4457, 0.8971, 0.08], ["O", "2i", 0.1542, 0.5753, 0.5926], ["O", "2i", 0.1541, 0.6859, 0.9068], ["O", "2i", 0.4772, 0.679, 0.0649], ["F", "2i", 0.1201, 0.9967, 0.685], ["F", "2i", 0.117, 0.9899, 0.8489], ["F", "2i", 0.2331, 0.0754, 0.2084], ["F", "2i", 0.2601, 0.8873, 0.4943], ["F", "2i", 0.4038, 0.3067, 0.5101], ["F", "2i", 0.3984, 0.1743, 0.3988]], "relaxed_in": "r²SCAN+rVV10", "starting_structure": "a measured one from the Crystallography Open Database"}, "values": {"band_gap_eV": 4.2, "gap_type": "direct", "valence_top_at": "zone-boundary point k = (0.5, 0.5, 0)", "conduction_bottom_at": "zone-boundary point k = (0.5, 0.5, 0)", "least_direct_gap_eV": 4.2, "band_gap_with_spin_orbit_eV": 4.2}, "ground_state": {"method": "r²SCAN+rVV10", "program": "dft", "energy_above_hull_meV_per_atom": 282, "band_gap_eV": 3.41, "magnetic_order": "none"}, "notes_on_the_results": {"notes": ["Spin–orbit coupling doesn't change the gap in r²SCAN on this structure, and so is taken not to change HSE06's.", "The remaining notes are on the crystal's structure and ground state.", "Its volume ends 6% smaller than in the measured structure from which it began. The calculation leaves out thermal and zero-point expansion."]}, "run_times": {"this_property": ["HSE06 single point with band energies (58 atoms, 12 k-points, bands at 4 k-points): 30 s on 16 vCPUs (AMD EPYC).", "r²SCAN single point, 2 runs (58 atoms): 10 s (24 k-points) and 33 s (80 k-points) on 16 vCPUs.", "r²SCAN single point with band energies, 3 runs (58 atoms, 24 k-points): from 28 s (bands at 38 k-points) to 95 s (bands at 126 k-points) on 16 vCPUs, summing to 2.6 min.", "r²SCAN+SOC single point with band energies (58 atoms, 24 k-points, with a search for the band edges over many further k-points): 87 s on 16 vCPUs (Intel Xeon).", "Together these used 84 vCPU-minutes.", "Of these, the runs added for a study of the band edges with spin–orbit coupling (methods run: r²SCAN, r²SCAN+SOC) used 76 vCPU-minutes.", "A calculation may also rest on runs that weren't added for it."]}}